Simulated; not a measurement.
{"formula": "MgGa2Se2S2", "space_group": "R-3m", "property": "point defect", "of": {"defect": "Al on Mg's site"}, "method": {"name": "r²SCAN+rVV10 supercell at one k-point, searched from several starting structures in PBEsol, corrected for its size, and set against HSE06's band edges", "program": "VASP 6.6.1, with our DFT code for the band edges and the permittivity, and pydefect 0.10.1 for the correction"}, "notes": ["Charges from +1 to −1 were calculated, in a supercell of 49 atoms whose images lie 10.1 Å apart. There, at one mean-value k-point, away from Γ, VASP relaxed eleven defect structures with PBEsol, and then, with r²SCAN+rVV10, the best at each charge that the defect held. A relaxation stops, often at its first step in the second functional, once it is predicted to gain under 4 meV more in the first or 8 meV in the second, and that gain is counted. One that runs out of steps may have up to 50 meV left. The size correction (after Kumagai and Oba) uses a static permittivity of 6.6 to 10.4 by axis.", "Only the nearest neighbours are listed, so longer bonds may be left out.", "The remaining notes are on the crystal's structure and ground state.", "The gap in r²SCAN+rVV10 is typically 20 to 30% too narrow, by our tests."], "values": {"host_band_gap_eV": 2.38, "stable_charges": [1, 0], "transition_levels": [{"charges": "+1/0", "above_valence_band_eV": 2.35, "below_conduction_band_eV": 0.03, "kind": "shallow donor"}], "formation_energy_with_fermi_level_at_valence_band_top_eV": {"+1": -1.78, "0": 0.57, "-1": 3.57}, "formation_energy_with_fermi_level_in_mid_gap_eV": -0.59, "growth_for_these_energies": {"favours_the_defect": "most", "chemical_potentials_from_elements_at_0_K_eV": {"Al": -1.68, "Mg": -2.62}, "in_equilibrium_with": ["solid Ga₂Se₃ from the Materials Project", "solid Al₂S₃ from the Materials Project", "solid GaSe from the Materials Project", "solid GaAlS₃ (structure by analogy)"]}}, "structure": {"cell": {"a": 3.806, "c": 37.604}, "sites": [["Mg", "3a", 0, 0, 0], ["Ga", "6c", 0, 0, 0.2401], ["Se", "6c", 0, 0, 0.1227], ["S", "6c", 0, 0, 0.2982]], "relaxed_in": "r²SCAN+rVV10", "starting_structure": "a calculated one, made by putting other elements into a structure from the Materials Project or the Crystallography Open Database and relaxing it with the learned potential PET-OMat"}, "ground_state": {"method": "r²SCAN+rVV10", "program": "our DFT code", "energy_above_hull_meV_per_atom": 0, "magnetic_order": "none"}, "notes_on_the_results": {"notes": ["Aligned by the mean electrostatic potential, HSE06's valence-band top lies 0.36 eV below r²SCAN+rVV10's, and its conduction-band bottom 0.21 eV above r²SCAN+rVV10's, whose gap is 1.81 eV with the supercell's settings. Unless it is said below, a deep level stays put while those edges move, so its depth changes by that edge's shift.", "The level (+1/0) is shallow: no deeper state of its electron was found by a search that began in PBEsol, and a hydrogen-like model with a calculated band mass of 0.18 free-electron masses binds it by roughly 0.031 eV. No negative state was found to be stable in the gap (though the crossing (+1/−1) lies only 0.30 eV inside the conduction band).", "At a charge of +1, it has 6 S at 2.44 Å, where Mg had 6 S at 2.56 Å.", "At a charge of −1 it or the atoms near it can rearrange, but the best such structure that was found misses being stable by 0.62 eV where it comes nearest: it has 6 S at 2.30 to 2.49 Å, where Mg had 6 S at 2.56 Å, and one Ga atom has moved 0.8 Å off its site.", "At a charge of −1 the extra electrons spread widely from each of the search's usual starting structures that settled in PBEsol, whose conduction band lies too low. So four distorted starting structures were relaxed again at a k-point where that band lies 0.33 eV higher. The lowest structure that kept those electrons localised was relaxed in r²SCAN+rVV10 at the usual k-point, and kept them there too.", "With the Fermi level less than 1.78 eV above the valence-band top its energy is below zero, so it would form until it had pushed the Fermi level back."], "on_the_method": {"known_error": "Twenty donors' levels were 0.15 eV from measured ones on average, but the seven deeper than 0.1 eV were 0.4 off and the worst 1.4; formation energies were 0.5 eV off for Schottky and Frenkel pairs, nearly all in halides, and a like calculation of neutral oxygen vacancies was 0.8 eV off."}}, "run_times": {"this_property": ["Our DFT code, r²SCAN single point, 2 runs (7 atoms): 6 s (100 k-points) and 8 s (256 k-points) on 4 vCPUs (AMD EPYC).", "Our DFT code, r²SCAN single point with band energies, 2 runs (7 atoms, 100 k-points): 6 s (bands at 3 k-points) and 10 s (bands at 59 k-points) on 4 vCPUs (AMD EPYC).", "Our DFT code, HSE06 single point with band energies (7 atoms, 100 k-points, bands at 2 k-points): 6.7 min on 16 vCPUs (AMD EPYC).", "Our DFT code, r²SCAN single point with band energies (7 atoms, 128 k-points, bands at 4 k-points): 10 s on 4 vCPUs (Intel Xeon).", "Our DFT code, r²SCAN DFPT Γ-point phonons, permittivity and Born charges with their ground state (7 atoms, 98 k-points, further k-points of its own for the field's response): 14 s on 16 vCPUs (AMD EPYC).", "pydefect, finite-size charge corrections, 17 runs: 2 to 3 s each on 4 vCPUs (AMD EPYC), summing to 37 s.", "Its runs, timed or not, include those on the perfect crystal, and any on an element, but not those behind its hull of competing phases."]}}